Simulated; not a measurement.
{"formula": "Cs2NaFeCl6", "space_group": "Fm-3m", "property": "relaxed structure and ground state", "method": {"name": "PBE0", "program": "dft", "in_general": "The crystal is relaxed with density functional theory in a plane-wave PAW code, using PBE0, a hybrid functional with a quarter of exact exchange, with spin. DFT starts from a learned potential's guess (PET-MAD or PET-OMat) where that lies near the starting structure, and from the starting structure too where the guess goes far. A few collinear magnetic orders are tried wherever a moment survives, and the relaxation keeps the starting symmetry unless such an order lowers it. All this is at 0 K, for perfectly ordered crystals, without zero-point energy, spin–orbit coupling, a Hubbard U or long-range dispersion forces. Here r²SCAN relaxes each crystal first and searches its magnetic orders. PBE0 then relaxes it again on a coarser k-mesh, and its energy is corrected to the usual mesh by the change that r²SCAN shows between the two. In HSE06, where we tested it, that leaves an error of about 2 meV per atom in an insulator, and up to 20 in a metal. Where both functionals give a crystal no moments and a gap of over 0.15 eV, and r²SCAN shows that the coarser mesh displaces its structure, that is corrected in the same way."}, "structure": {"cell": {"a": 10.438}, "sites": [["Cs", "8c", 0.25, 0.25, 0.25], ["Na", "4a", 0, 0, 0], ["Fe", "4b", 0.5, 0.5, 0.5], ["Cl", "24e", 0.2701, 0, 0]], "relaxed_in": "PBE0", "starting_structure": "a measured one from the Crystallography Open Database", "before_relaxation": {"space_group": "Fm-3m", "cell": {"a": 10.34}, "sites": [["Cs", "8c", 0.25, 0.25, 0.25], ["Na", "4a", 0, 0, 0], ["Fe", "4b", 0.5, 0.5, 0.5], ["Cl", "24e", 0.2696, 0, 0]]}}, "values": {"volume_Å3_per_atom": 28.43, "density_g_per_cm3": 3.26, "formation_energy_eV_per_atom": -1.755, "band_gap_eV": 3.91, "least_direct_gap_eV": 3.91, "magnetic_order": "antiferromagnetic", "net_spin_moment_μB_per_formula_unit": 0.0, "largest_atomic_spin_moment_μB": 4.14}, "measured": ["Measured at 300 K: a = 10.340 Å (Wei et al., Journal of Materials Chemistry C, 2017; COD 7236989). The relaxed volume is 2.9% larger. In the measured cell, the relaxed fractional coordinates put every atom within 0.01 Å of its measured place."], "notes_on_the_results": {"notes": ["Relaxed Cs₂NaFeCl₆: space group Fm-3m, 10 atoms in the primitive cell, 28.43 Å³ per atom, 3.26 g/cm³", "Neighbours: Cs has 12 Cl at 3.70 Å [CsCl₁₂ cuboctahedron]. Na has 6 Cl at 2.82 Å [NaCl₆ octahedron]. Fe has 6 Cl at 2.40 Å [FeCl₆ octahedron]. Cl has 1 Fe at 2.40 Å, 1 Na at 2.82 Å and 4 Cs at 3.70 Å.", "Formation energy: −1.755 eV per atom, from bcc Cs (space group Im-3m), bcc Na (space group Im-3m), ferromagnetic bcc Fe (space group Im-3m) and Cl₂ molecules.", "Magnetism: antiferromagnetic, with no net moment. Spins are opposed in 2/3 of the Fe–Fe pairs at 7.38 Å and in none at 10.44 Å. The spins form alternating (100) layers, 5.2 Å apart. The moments within atomic spheres, whose radii are about 0.4 of each atom's shortest bond and so grow with it, are Fe ±4.14, Cl ±0.09 μB. r²SCAN searched the magnetic orders from four collinear starts, and its best with opposed spins was then relaxed in PBE0, as were parallel spins. In PBE0 it lies 3.5 meV per Fe below them. In r²SCAN itself, the best order with opposed spins lies 6.0 meV per Fe below parallel spins.", "r²SCAN had relaxed the crystal to 27.83 Å³ per atom.", "Band gap (PBE0): 3.91 eV, direct. That is in the zone of the magnetic cell, which is twice as large as the crystal's primitive cell and folds its bands. On this structure r²SCAN's gap is 1.70 eV, and direct."]}, "run_times": {"this_calculation": ["r²SCAN single point, 11 runs: from 5 s (10 atoms, 3×3×3 k-mesh, light settings) to 18 s (10 atoms, 5×5×5 k-mesh, spin-polarised) on 4 vCPUs, summing to 1.8 min.", "r²SCAN single point, 2 runs (20 atoms, spin-polarised): 8 s (64 k-points) and 19 s (108 k-points) on 16 vCPUs.", "r²SCAN relaxation (10 atoms, 3×3×3 k-mesh, spin-polarised, 5 steps): 13 s on 4 vCPUs (Intel Xeon).", "PBE0 single point, 2 runs (spin-polarised): 22 s (10 atoms, 32 k-points) and 93 s (20 atoms, 16 k-points) on 16 vCPUs.", "PBEsol+U single point, 2 runs (spin-polarised): 7 s (10 atoms, 2×2×2 k-mesh) and 13 s (20 atoms, 4 k-points) on 4 vCPUs (Intel Xeon).", "PBE0 single point, 2 runs (spin-polarised): 50 s (10 atoms, 32 k-points) and 3.6 min (20 atoms, 16 k-points) on 16 vCPUs.", "PBE0 relaxation, 2 runs (spin-polarised, 5 steps): 65 s (10 atoms, 32 k-points) and 1.9 min (20 atoms, 16 k-points) on 16 vCPUs (AMD EPYC).", "r²SCAN single point with band energies, 2 runs (20 atoms, 64 k-points, spin-polarised): 14 s (bands at 15 k-points) and 18 s (bands at 29 k-points) on 16 vCPUs (Intel Xeon).", "PBE0 single point with band energies (20 atoms, 18 k-points, bands at 1 k-point, spin-polarised): 2.5 min on 16 vCPUs (Intel Xeon).", "Together these used 3.6 vCPU-hours."]}}